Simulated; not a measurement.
{"formula": "NbVS4", "space_group": "Pm", "property": "altermagnetism and spin splitting", "method": {"name": "r²SCAN+rVV10", "program": "dft", "known_error": "Its classing of a given order agreed with a second analysis for all 137 antiferromagnets in our tests, so it is as sure as the calculated order and structure."}, "notes": ["The remaining notes are on the crystal's structure and ground state.", "Without a U, the gap in r²SCAN+rVV10 of a compound with moments on an open d shell can be several times too narrow.", "r²SCAN+rVV10 can choose the wrong magnetic order, or give one to a crystal that really has none."], "structure": {"cell": {"a": 5.652, "b": 3.274, "c": 6.374, "beta": 107.37}, "sites": [["Nb", "1a", 0, 0, 0], ["V", "1b", 0.4978, 0.5, 0.0003], ["S", "1a", 0.2561, 0, 0.753], ["S", "1a", 0.4228, 0, 0.2478], ["S", "1b", 0.7371, 0.5, 0.748], ["S", "1b", 0.9079, 0.5, 0.2538]], "relaxed_in": "r²SCAN+rVV10", "starting_structure": "a calculated one from the Open Quantum Materials Database"}, "values": {"is_altermagnet": false, "largest_spin_moment_within_a_sphere_μB": 1.13}, "ground_state": {"method": "r²SCAN+rVV10", "program": "dft", "energy_above_hull_meV_per_atom": 39, "magnetic_order": "antiferromagnetic"}, "notes_on_the_results": {"notes": ["In the calculated order, spins are parallel out to 3.27 Å, and opposed in all of the V–V pairs at 5.65 Å and in none at 6.37 Å. The real crystal's pattern can be another.", "It isn't an altermagnet, since a translation takes one spin's atoms to the other's, which makes the two spins' bands the same at every k-point. None of the orders that were searched is one.", "The remaining notes are on the crystal's structure and ground state.", "The crystal's relaxation began in space group Amm2 with 6 atoms in the primitive cell, and didn't keep that symmetry."]}}